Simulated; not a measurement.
{"formula": "Sc5Ni2Sn", "space_group": "I4/mcm", "property": "a calculation that gave no result", "of": {"calculation": "magnetocrystalline anisotropy", "settings": {"functional": "r2SCAN", "self-consistent": false}}, "method": {"name": "magnetocrystalline anisotropy, for the crystal as relaxed in r²SCAN", "program": "dft"}, "caution": "The crystal's structure or ground state is in some doubt; see the notes after the results.", "structure": {"cell": {"a": 7.191, "c": 12.427}, "sites": [["Sc", "4c", 0, 0, 0], ["Sc", "16l", 0.159, 0.659, 0.1342], ["Ni", "8h", 0.3713, 0.8713, 0], ["Sn", "4a", 0, 0, 0.25]], "relaxed_in": "r²SCAN", "starting_structure": "a calculated one from the Alexandria database"}, "ground_state": {"method": "r²SCAN", "program": "dft", "energy_above_hull_meV_per_atom": 31, "magnetic_order": "ferromagnetic", "kind_of_order_is_decided_in_this_method": false}, "notes_on_the_results": {"notes": ["The anisotropy is not settled, since the spins' response to spin–orbit coupling could not be solved.", "The remaining notes are on the crystal's structure and ground state.", "The magnetic order is undecided, since the lowest states are too close to rank with confidence. DFT often gives a metal weak moments that the real one lacks, so this one's may not be real."]}, "run_times": {"this_calculation": ["r²SCAN single point with force-theorem magnetic anisotropy, stopped by an error (16 atoms, 147 k-points, spin-polarised): 51 s on 16 vCPUs (AMD EPYC)."]}}